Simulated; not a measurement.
{"formula": "CrFeIr", "space_group": "P-6m2", "property": "relaxed structure and formation energy", "method": {"name": "r²SCAN", "program": "dft", "known_error": "On magnetic metals in our tests, it missed measured formation enthalpies by 0.08 eV per atom and volumes by 2% on average. Its competing phases and elements may have used any of our builds. Put on one zero, their energies agreed within 0.13 meV per atom in nine of ten, but about one magnetic run in fifty ended in another state."}, "notes": ["A learned potential took the relaxation's first steps, and DFT finished it. No distortion of lower symmetry was looked for, except any that an order of spins or orbitals brings, so the crystal may be unstable against one.", "The values with spin–orbit coupling rest on a further run, with no atom moved and the spins started along c. All the others leave it out.", "The hull is built from a list of measured and predicted phases of these elements, in the same method. Most of those were relaxed by a learned potential and then loosely by DFT, which in a few left the potential's cell as it was.", "In our tests the cohesive energies of 22 transition metals missed by 0.4 eV per atom on average, and a compound carries its elements' errors in proportion.", "The states at the Fermi level are averaged over about 0.1 eV.", "The formation energy is relative to antiferromagnetic bcc Cr, ferromagnetic bcc Fe and fcc Ir.", "Our list of phases has no other structure of this formula, so none was compared.", "r²SCAN puts the magnetic metals Cr, Fe and Co too low in energy beside many of their compounds, so one that has been made can seem unstable, most of all where that element is among its competing phases. In our tests, the formation energies of CoSb, Co₂P, Zr₂Co, HfCo₂, FeGe, FeSi and Cr₃Si lay about 0.1 to 0.2 eV per atom above measured ones, but those of Pt's alloys with Cr or Fe (CrPt₃, FePt, FePt₃ and Fe₃Pt) lay about as far below.", "r²SCAN can give a metal moments that are too large, or that the real one lacks, and can choose the wrong order.", "r²SCAN's large moments on Cr made several metals' volumes over 5% too large in our tests."], "values": {"formation_energy_eV_per_atom": -0.096, "energy_above_hull_meV_per_atom": 88, "cohesive_energy_eV_per_atom": 5.19, "band_gap_eV": 0.0, "states_at_fermi_level_per_eV_per_atom": 0.49, "unenhanced_sommerfeld_coefficient_mJ_per_K2_per_mol_of_atoms": 1.17, "density_g_per_cm3": 12.75, "volume_Å3_per_atom": 13.02, "magnetic_order": "antiferromagnetic", "kind_of_order_is_decided_in_this_method": true, "net_moment_μB_per_formula_unit": 0.0, "formation_energy_with_spin_orbit_eV_per_atom": -0.099, "band_gap_with_spin_orbit_eV": 0.0, "states_at_fermi_level_with_spin_orbit_per_eV_per_atom": 0.44, "dimensions_of_bonding": 3, "is_polar": false, "nearest_neighbours_Å": {"Cr–Fe": 2.39, "Ir–Ir": 2.64}, "neighbours": {"Cr": "3 Fe at 2.39 Å, 2 Cr at 2.64 Å and 6 Ir at 2.73 Å", "Fe": "3 Cr at 2.39 Å, 2 Fe at 2.64 Å and 6 Ir at 2.73 Å", "Ir": "2 Ir at 2.64 Å, 6 Cr at 2.73 Å and 6 Fe at 2.73 Å"}, "lowest_mixture_of_other_formulas": [{"formula": "CrIr", "space_group": "Pmma", "share_of_atoms": 0.444, "formation_energy_eV_per_atom": -0.249, "structure_is_by_analogy": true}, {"formula": "Fe3Ir", "space_group": "P4/mmm", "share_of_atoms": 0.444, "formation_energy_eV_per_atom": -0.164, "structure_is_by_analogy": true}, {"formula": "Cr", "share_of_atoms": 0.111}], "energy_above_that_mixture_meV_per_atom": 88}, "structure": {"cell": {"a": 4.137, "c": 2.636}, "sites": [["Cr", "1a", 0, 0, 0], ["Fe", "1c", "1/3", "2/3", 0], ["Ir", "1f", "2/3", "1/3", 0.5]], "relaxed_in": "r²SCAN", "before_relaxation": {"source": "a calculated one from the Alexandria database", "space_group": "P-6m2", "cell": {"a": 4.06, "c": 2.627}, "sites": [["Cr", "1a", 0, 0, 0], ["Fe", "1c", "1/3", "2/3", 0], ["Ir", "1f", "2/3", "1/3", 0.5]]}}, "run_times": {"relaxation_and_ground_state": ["The learned potential PET-OMat, first guess at the structure, which DFT may not use (3 atoms): 9 s on 4 vCPUs (AMD EPYC).", "r²SCAN single point (3 atoms, 324 k-points, spin-polarised): 13 s on 4 vCPUs (AMD EPYC).", "r²SCAN relaxation, 2 runs (spin-polarised): 22 s (6 atoms, 567 k-points, 6 steps) and 24 s (3 atoms, 1,400 k-points, 7 steps) on 4 vCPUs (AMD EPYC).", "r²SCAN relaxation, 2 runs (spin-polarised): 18 s (3 atoms, 6,400 k-points, 5 steps) and 20 s (6 atoms, 576 k-points, 7 steps) on 16 vCPUs (AMD EPYC).", "r²SCAN single point, 13 runs: from 7 s (3 atoms, 1,500 k-points, light settings) to 34 s (12 atoms, 400 k-points, spin-polarised, light settings) on 4 vCPUs (AMD EPYC), summing to 4.1 min.", "r²SCAN single point with band energies (6 atoms, 1,440 k-points, bands at 228 k-points, spin-polarised): 18 s on 16 vCPUs (AMD EPYC).", "r²SCAN single point with density of states (6 atoms, 294 k-points, 2,352-point k-mesh for the density of states, spin-polarised): 20 s on 4 vCPUs (AMD EPYC).", "r²SCAN+SOC single point with density of states (6 atoms, 294 k-points, 2,352-point k-mesh for the density of states): 19 s on 16 vCPUs (AMD EPYC).", "Together these used 42 vCPU-minutes."]}}